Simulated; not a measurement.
{"formula": "La3CuSnS7", "space_group": "P6_3", "property": "lattice thermal conductivity", "of": {"temperature_K": 600}, "method": {"name": "the phonons' Boltzmann equation with three-phonon, four-phonon and isotope scattering, and wave-like tunnelling between branches, on forces from r²SCAN", "program": "The DFT code, phono3py 4.13 and FourPhonon 1.3, with our own scripts for the force constants", "known_error": "In our test of r²SCAN near 300 K on 7 crystals with such strongly damped phonons, it was typically a factor of 1.4 from the measured value, and mostly too low."}, "notes": ["The crystal is taken as perfectly ordered, and any mixing of its elements on one kind of site, as in a solid solution, would usually lower the conductivity, and greatly if their masses differ widely.", "The conductivity is a mean over directions, for the perfect lattice as it is at 0 K, whether or not that survives to this temperature.", "The force constants were fitted to the forces in 58 randomly displaced supercells, with Born charges found by perturbation theory with r²SCAN.", "The strongest bonds set the cubic forces' share, which says little of a loosely held atom.", "The carriers' medians are weighted by the heat that each mode carries, and that of the free path needn't be the product of the other two. These medians follow whichever modes still carry the heat, so more scattering can raise them.", "Branches are counted from the lowest at each wavevector.", "The phonons' mesh has 275 wavevectors, and a listed mode's share of the heat is that of all its equivalent wavevectors together. The modes nearest Γ also stand for the longer waves that the mesh misses, so their shares, and those of the lowest frequencies, depend on the mesh.", "Tunnelling between branches is in the conductivity, and is left out of the shares of the heat and of the medians.", "The grains' walls are taken to scatter every phonon. The values by axis within one grain have the bulk crystal's tunnelling.", "An element's sites are numbered in the order in which the structure lists them.", "Wavevectors q are in the reciprocal axes of the conventional cell.", "The values leave out spin–orbit coupling.", "The remaining notes are on the crystal's structure and ground state.", "r²SCAN puts Cu's and Ag's filled d levels too high, so such a compound's gap is typically 0.6 to 1.1 eV too narrow, and can close."], "caution": "Some of these results are doubtful; see the notes after them.", "values": {"conductivity_W_per_m_K": 0.99, "conductivity_by_axis_W_per_m_K": {"a": 0.97, "b": 0.97, "c": 1.1}, "isotopically_pure_conductivity_W_per_m_K": 1.0, "conductivity_in_100_nm_grains_W_per_m_K": 0.8, "conductivity_by_axis_within_one_100_nm_grain_W_per_m_K": {"a": 0.77, "b": 0.77, "c": 0.86}, "frequency_below_which_heat_is_carried_in_100_nm_grains_cm-1": {"50%": 38, "90%": 91}, "percent_of_heat_by_the_lowest_three_branches_in_100_nm_grains": 75, "lattice_thermal_diffusivity_mm2_per_s": 0.58, "isochoric_heat_capacity_MJ_per_m3_K": 1.72, "heat_carriers": {"median_free_path_nm": 25, "median_speed_km_per_s": 2.3, "median_lifetime_ps": 10, "percent_of_heat_capacity_that_carries_half_the_heat": 0.33}, "frequency_below_which_heat_is_carried_cm-1": {"50%": 35, "90%": 74}, "percent_of_heat_by_frequency_cm-1": {"0 to 20": 18, "20 to 40": 41, "40 to 60": 26, "60 to 80": 6, "80 to 100": 3, "100 to 120": 2, "over 120": 4}, "percent_of_heat_by_branch": {"1": 25, "2": 30, "3": 26, "4": 3, "5": 2, "6": 2, "7 to 72": 12}, "modes_that_carry_the_most_heat": [{"branch": 3, "at": "q = (1/5, 0, 1/11)", "equivalent_wavevectors": 12, "frequency_cm-1": 40, "speed_km_per_s": 4.0, "lifetime_ps": 10, "percent_of_heat": 10.6}, {"branch": 3, "at": "q = (1/5, 0, 0)", "equivalent_wavevectors": 6, "frequency_cm-1": 34, "speed_km_per_s": 3.8, "lifetime_ps": 12, "percent_of_heat": 7.3}, {"branch": 2, "at": "q = (1/5, 0, 1/11)", "equivalent_wavevectors": 12, "frequency_cm-1": 24, "speed_km_per_s": 2.5, "lifetime_ps": 17, "percent_of_heat": 6.7}, {"branch": 2, "at": "q = (1/5, 0, 0)", "equivalent_wavevectors": 6, "frequency_cm-1": 20, "speed_km_per_s": 2.5, "lifetime_ps": 25, "percent_of_heat": 6.5}, {"branch": 1, "at": "q = (1/5, 0, 0)", "equivalent_wavevectors": 6, "frequency_cm-1": 20, "speed_km_per_s": 2.6, "lifetime_ps": 19, "percent_of_heat": 5.2}, {"branch": 1, "at": "q = (1/5, 0, 1/11)", "equivalent_wavevectors": 12, "frequency_cm-1": 19, "speed_km_per_s": 2.1, "lifetime_ps": 16, "percent_of_heat": 4.7}, {"branch": 3, "at": "q = (0, 0, 1/11)", "equivalent_wavevectors": 2, "frequency_cm-1": 19, "speed_km_per_s": 3.8, "lifetime_ps": 28, "percent_of_heat": 3.6}, {"branch": 3, "at": "q = (1/5, 0, 2/11)", "equivalent_wavevectors": 12, "frequency_cm-1": 51, "speed_km_per_s": 3.3, "lifetime_ps": 5.0, "percent_of_heat": 2.7}], "heat_capacity_weighted_anharmonic_linewidth_percent_of_frequency": 5.1, "that_linewidth_without_four_phonon_scattering_percent": 2.9, "cubic_forces_at_classical_thermal_displacements_percent_of_harmonic": 27, "four_phonon_percent_of_heat_carrying_phonons_scattering": 12, "tunnelling_percent_of_conductivity": 21}, "structure": {"cell": {"a": 10.334, "c": 6.137}, "sites": [["La", "6c", 0.1352, 0.3569, 0], ["Cu", "2a", 0, 0, 0.0492], ["Sn", "2b", "1/3", "2/3", 0.4246], ["S", "2b", "1/3", "2/3", 0.8091], ["S", "6c", 0.0917, 0.5743, 0.2602], ["S", "6c", 0.0962, 0.2489, 0.5345]], "relaxed_in": "r²SCAN", "starting_structure": "a calculated one from the Materials Project"}, "ground_state": {"method": "r²SCAN", "program": "dft", "energy_above_hull_meV_per_atom": 0, "magnetic_order": "none"}, "notes_on_the_results": {"notes": ["The conductivity would be 13% higher without four-phonon scattering, and unchanged in the relaxation-time approximation.", "Our own correction for the longest sound waves, which phono3py's mesh samples poorly, gives 15% of the conductivity.", "Tunnelling isn't calculated again for the mean values without four-phonon scattering, with one isotope of each element and in grains, but is held at 0.21 W/(m K).", "By the fitted force constants, the lowest optical mode at Γ is 46 cm⁻¹, moving the atoms mostly perpendicular to c, with 76% of its kinetic energy on La and 16% on S (11% on S3); and the lowest mode of the waves that double the cell, at M, is 40 cm⁻¹, moving the atoms mostly perpendicular to c, with 64% of its kinetic energy on La, 20% on S (10% on S2) and 14% on Sn.", "At 600 K its phonons are strongly damped. Heat then also shifts their frequencies, which is left out, and can change the value by a third or more.", "A separate calculation of its harmonic spectrum, by frozen waves, found no imaginary mode at its own wavevectors."]}, "run_times": {"this_property": ["Drawing of randomly displaced supercells: 2 s on 4 vCPUs (Intel Xeon).", "r²SCAN single point, 62 runs: from 14 s (72 atoms, 4 k-points) to 1.7 min (120 atoms, 9 k-points) on 16 vCPUs, summing to 38 min.", "r²SCAN DFPT permittivity and Born charges with their ground state (24 atoms, 45 k-points, further k-points of its own for the field's response): 89 s on 16 vCPUs (AMD EPYC).", "phono3py and FourPhonon, phonon Boltzmann transport with three-phonon scattering and randomly sampled four-phonon processes, after a fit of force constants to given forces (24 atoms, 275 three-phonon q-points): 3.6 min on 16 vCPUs (Intel Xeon).", "Together these used 11 vCPU-hours."]}}